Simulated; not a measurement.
{"formula": "YNiSb", "space_group": "F-43m", "property": "refractive index and optical absorption", "method": {"name": "r²SCAN by independent particles, moved to HSE06's gap, without excitons, local fields, phonons or spin–orbit coupling", "program": "dft", "known_error": "In our tests on 54 crystals with direct gaps over 1.2 eV, it missed the refractive index measured below the gap by 3% on average, while Abbe numbers were about a quarter too high, and absorption near the edge was often only half the measured."}, "notes": ["The onsets share the error of HSE06's gap. In our tests on eight compounds of Cr, Fe, Co or Ni without moments, HSE06's gap was always wider than the measured one, by 0.5 to 2.3 eV, about as much as it lay above plain r²SCAN's.", "Coordinates of k are in the reciprocal axes of the conventional cell."], "caution": "Some of these results are doubtful; see the notes after them.", "values": {"refractive_index_at_long_wavelengths": 3.97, "electronic_permittivity": 15.8, "refractive_index_at_589_nm": 4.49, "abbe_number": null, "onset_of_direct_absorption_at_1_per_μm_eV": 1.5, "onset_above_band_gap_eV": 1.06, "onset_of_direct_absorption_at_10_per_μm_eV": 1.54, "direct_absorption_at_589_nm_per_μm": 45, "efficiency_of_an_ideal_solar_cell_0.5_μm_thick_by_direct_absorption_percent": 4.6}, "structure": {"cell": {"a": 6.33}, "sites": [["Y", "4a", 0, 0, 0], ["Ni", "4c", 0.25, 0.25, 0.25], ["Sb", "4b", 0.5, 0.5, 0.5]], "relaxed_in": "r²SCAN", "starting_structure": "a measured one from the Crystallography Open Database"}, "ground_state": {"method": "r²SCAN", "program": "dft", "energy_above_hull_meV_per_atom": 0, "magnetic_order": "none"}, "notes_on_the_results": {"notes": ["Every transition is moved up by 0.20 eV, which makes the least direct gap 1.50 eV, as in HSE06. The band gap in HSE06 is 0.44 eV, and without phonons nothing is absorbed between the two.", "The transition across r²SCAN's least direct gap, at a point near k = (0.13, 0.04, 0.01), is allowed: its Kane energy 2|p|²/m is 1.8 eV, as a mean over polarisations. Another strong transition lies only 0.08 eV higher, and isn't counted.", "Up to 8 eV, the mean ε₂, smoothed, has peaks of 19 at 2.1 eV and 15 at 4.3 eV.", "Light of 589 nm lies above the direct gap, so the index there is the real part of a complex one, which we haven't tested and which can change fast with the wavelength. The index doesn't rise from 656 nm to 486, where it is 5.22 and 3.82, so it has no Abbe number.", "Sunlight (AM1.5G) offers 66.8 mA/cm² above the band gap of 0.44 eV, of which a film 500 nm thick on a mirror, with no reflection at its front, absorbs 29.0. With only the radiative loss of a perfect absorber with that gap, a film's efficiency would be 4.6%. That counts only direct absorption. With so indirect a gap a real film also absorbs with a phonon's help, as silicon does, and could be far more efficient.", "Spin–orbit coupling, which is left out, narrows the least direct gap by 0.19 eV, and may move the onsets by as much. A solar cell's efficiency could be far from this one.", "The remaining notes are on the crystal's structure and ground state.", "Without spin–orbit coupling, a narrow gap in r²SCAN of a compound of Sb, Te, Hg or Tl can be too wide as well as too narrow."]}, "run_times": {"this_property": ["HSE06 single point with band energies (3 atoms, 6×6×6 k-mesh, bands at 1 k-point): 13 s on 16 vCPUs (AMD EPYC).", "r²SCAN single point with independent-particle optics, 2 runs (3 atoms, 8×8×8 k-mesh): 7 s (1 k-point for the optics, 16 empty bands) and 11 s (23 empty bands) on 4 vCPUs.", "Together these used 4.7 vCPU-minutes."]}}